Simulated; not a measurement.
{"formula": "YCl2", "space_group": "R3m", "property": "effective masses", "method": {"name": "r²SCAN+rVV10 without spin–orbit coupling or phonons, as the bare bands' conductivity masses, averaged over each edge's carriers at 300 K", "program": "The DFT code and BoltzTraP2 26.3.1", "known_error": "We have no test on magnets, whose masses depend strongly on the functional."}, "notes": ["A carrier's mass is the harmonic mean over directions.", "The distance to the next band is the least at one k-point, among the states within 0.1 eV of the edge.", "A density-of-states mass is that of one band with both spins which would hold as many carriers.", "The moments are held in their order, which a real crystal may have lost at 300 K. Another order, even of nearly the same energy, can halve or double a heavy mass.", "Coordinates of k are in the reciprocal axes of the conventional cell.", "The remaining notes are on the crystal's structure and ground state.", "Without a U, the gap in r²SCAN+rVV10 of a compound with moments on an open d shell can be several times too narrow.", "r²SCAN+rVV10 can choose the wrong magnetic order, or give one to a crystal that really has none."], "caution": "Some of these results are doubtful; see the notes after them.", "structure": {"cell": {"a": 3.696, "c": 19.322}, "sites": [["Y", "3a", 0, 0, 0], ["Cl", "3a", 0, 0, 0.2441], ["Cl", "3a", 0, 0, 0.4225]], "relaxed_in": "r²SCAN+rVV10", "starting_structure": "a calculated one from the Alexandria database"}, "values": {"electron_mass_mₑ": 1.8, "electron_masses_by_direction_mₑ": {"in the ab plane": 1.3, "along c": 19}, "electron_density_of_states_mass_mₑ": 3.8, "effective_density_of_conduction_states_at_300_K_per_cm3": 1.9e+20, "conduction_bottom_at": "zone-boundary point k = (0, 0.5, 1)", "distance_to_the_next_conduction_band_of_its_spin_eV": 2.34, "distance_to_the_conduction_bottom_of_the_other_spin_eV": 1.11, "hole_mass_mₑ": 0.62, "hole_masses_by_direction_mₑ": {"in the ab plane": 0.52, "along c": 1.0}, "hole_density_of_states_mass_mₑ": 0.39, "effective_density_of_valence_states_at_300_K_per_cm3": 6e+18, "valence_top_at": "zone-boundary point k = (0, 0, 1.5)", "distance_to_the_next_valence_band_of_its_spin_eV": "over 3", "distance_to_the_valence_top_of_the_other_spin_eV": "over 3"}, "ground_state": {"method": "r²SCAN+rVV10", "program": "dft", "energy_above_hull_meV_per_atom": 33, "magnetic_order": "ferromagnetic", "kind_of_order_is_decided_in_this_method": false}, "notes_on_the_results": {"notes": ["Holes, whose edge lies at the zone-boundary point k = (0, 0, 1.5): 0.52 mₑ in the ab plane and 1.02 along c, with a harmonic mean of 0.62. Their density-of-states mass, that of one band with both spins which would hold as many carriers as all their valleys do, is 0.39 mₑ. At the edge's own wavevector, the next band of its spin lies 4.93 eV lower. Among the states within 0.1 eV of the edge, that vertical distance falls to about 4.83 eV. The other spin's edge lies about 4.53 eV lower.", "The gap of these bands, 0.36 eV, is well under HSE06's, 0.74, so their edges may be other states than the real ones, or have other shapes.", "The remaining notes are on the crystal's structure and ground state.", "The magnetic order is undecided, since the lowest states are too close to rank with confidence.", "The gap depends on the order: in r²SCAN+rVV10 and on the same k-points, another state, with opposed spins and no net moment, has a gap that is 0.31 eV wider."]}, "run_times": {"this_property": ["r²SCAN+rVV10 single point with band energies, 2 runs (3 atoms, 512 k-points, spin-polarised): 8 s (bands at 98 k-points) and 14 s (bands at 259 k-points) on 4 vCPUs (AMD EPYC).", "r²SCAN+rVV10 single point with band energies, 3 runs (3 atoms, 512 k-points, spin-polarised): from 5 s to 16 s (both of those: bands at 320 k-points) on 16 vCPUs, summing to 30 s.", "BoltzTraP2, band interpolation and Boltzmann transport (3 atoms, 2 bands, 614 irreducible k-points): 7 s on 4 vCPUs (Intel Xeon).", "Together these used 9.9 vCPU-minutes."]}}